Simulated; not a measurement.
{"material": "amorphous SiO₂/largely crystalline HfO₂ with an oxide layer of 75% Ca and 25% V", "family": "dipole layers between amorphous silica and largely crystalline hafnia", "design": {"dopant": "Ca", "codopant": "V", "share": 25}, "added_cations_1e14_per_cm2": {"Ca": 5.44, "V": 1.81}, "method": "Learned potentials made this structure. NEP89 quenched the two films, and PET-MAD relaxed them, and then, with every mass set to 25 u, melted the middle of the stack at 5000 K, held it at 3200 K for 4.5 ps, cooled it to 1400 K in 9 ps and then to 100 K, and relaxed it. r²SCAN at 500 eV (PAW, Γ point, dipole correction) then relaxed it for up to 12 steps, towards 0.12 eV/Å. Atoms tagged 0 stayed where the potentials put them, and those tagged 2 moved as one body. The undoped stacks' and crystalline oxides' values were calculated beforehand in the DFT code, with the same PAW files. A threshold shift is the vacuum step of a blank, which is the same stack with a layer of HfO₂, less this stack's.", "check_against_measurements": "This method missed its check: for six elements, differences between mean shifts were 0.32 V off, where 0.25 was allowed and predicting no change gives 0.44. That supports a large change's direction, and not its size. The other quantities are unchecked. No measured shift was compared for Ca. No measured shift was compared for V.", "limits": "There is no silicon channel, gate metal or fixed charge, and the layer was put at the interface by hand. The potentials have no explicit long-range electrostatics. PET-MAD's energies favour large dipoles more than r²SCAN's do, so it probably exaggerates differences between layers. The slab's free faces can set its gap. The melt's height is fixed by an assumed volume for each oxide, which the added thickness mostly repeats.", "note": "This is one small glass. Its step scatters from glass to glass by 0.6 to 1.2 V, depending on the layer, so only the mean of many is a prediction. A state's shares are as the DFT code divides it among the atoms, and another division would give other shares.", "zero_of_the_shifts": "The blank only adds HfO₂ to HfO₂, which should shift nothing, yet its vacuum step lies 0.26 ± 0.05 V from that of the stack with no layer, for an unknown cause. So the zero of these shifts is unsure by about that much, and those from the blank were mostly more negative than the measured ones.", "threshold_shift_of_all_cells_V": {"mean": -0.585, "standard_error": 0.078, "cells": 127, "mean_from_the_stack_with_no_layer": -0.326}, "r2SCAN": {"vacuum_step_hafnia_less_silica_eV": -2.516, "slab_gap_eV": 0.375, "highest_filled_state_shares": {"Si": 0.08, "O": 0.92, "Hf": 0.0, "Ca": 0.0, "V": 0.0}, "lowest_empty_state_shares": {"Si": 0.01, "O": 0.26, "Hf": 0.02, "Ca": 0.0, "V": 0.7}, "threshold_shift_V": 1.355, "largest_force_left_eV_per_angstrom": 0.379, "dopants": {"Ca": {"effective_coordination_number": 4.43, "oxygen_bond_angstrom": 2.352, "share_of_its_oxygens_on_Si": 0.61, "share_of_its_oxygens_on_Hf": 0.52}, "V": {"effective_coordination_number": 4.14, "oxygen_bond_angstrom": 1.747, "share_of_its_oxygens_on_Si": 0.11, "share_of_its_oxygens_on_Hf": 0.78}}, "Si_O_Si_bridges": 41, "oxygens_on_one_Si": 14, "O_O_bonds": 0}, "structure_from_the_learned_potentials": {"cell_angstrom": [10.5, 10.5, 29.0], "elements": "Si Si O O Si O Si O Si Si O O O O O O Si O O Si O O Si O O O O O Si O O O O Si O O Si Si O O Si O Si Si O O Si Si O O O O O O Si O O O O O O O Si O O Si O Si Si O O Si O O O O O O Hf O Hf O O O Hf O O O O O O O Hf O O Hf O O O Hf O Hf Hf Hf Hf O Hf O Hf Hf O Hf O O O O O Hf O O Hf Hf O O Hf Hf O O O O O O O O O Hf Hf O O O Hf O Hf Hf Ca O O Ca O O Ca O O O Ca V O O V Ca O O Ca", "tags": "0101000011100001110111100100111111100110000111000101011000111001111011102221111221112111112212221111212212212112212121122121211112111222112111121111111111111111111", "positions_angstrom": [[4.026, 0.804, 6.079], [9.169, 3.522, 10.439], [7.85, 9.579, 5.233], [7.832, 3.452, 9.524], [6.425, 9.243, 5.991], [7.815, 1.216, 8.447], [9.622, 6.257, 5.908], [5.628, 2.714, 8.727], [4.77, 8.017, 10.564], [2.691, 2.559, 10.536], [2.056, 5.401, 12.024], [0.784, 2.546, 5.388], [5.471, 4.987, 5.44], [0.204, 5.222, 5.208], [9.85, 6.064, 7.527], [7.755, 6.896, 9.735], [7.271, 2.759, 8.148], [10.44, 6.795, 18.472], [6.724, 6.075, 7.5], [6.386, 6.412, 8.986], [10.292, 4.287, 9.544], [1.777, 2.585, 11.842], [1.239, 1.262, 15.659], [9.876, 7.841, 5.562], [8.093, 5.905, 5.399], [4.572, 9.614, 10.673], [2.8, 4.302, 5.328], [1.184, 4.244, 7.401], [6.033, 3.588, 13.662], [7.915, 9.53, 9.921], [3.574, 3.837, 10.124], [1.993, 2.032, 9.161], [9.421, 2.072, 11.085], [4.724, 4.046, 9.009], [5.669, 5.16, 9.698], [3.598, 0.368, 7.613], [8.024, 10.09, 8.357], [1.894, 6.497, 10.909], [6.558, 2.395, 14.693], [4.524, 2.376, 5.923], [1.084, 0.961, 5.692], [5.212, 10.276, 5.607], [9.383, 9.387, 5.803], [8.681, 4.752, 13.206], [0.022, 1.055, 14.615], [3.79, 1.352, 10.842], [1.238, 4.073, 5.789], [2.177, 0.593, 8.402], [4.113, 4.438, 7.58], [5.26, 9.493, 14.263], [6.049, 7.687, 5.592], [3.338, 7.374, 10.96], [2.629, 0.649, 5.211], [8.713, 8.145, 11.994], [7.655, 8.122, 10.785], [6.734, 9.429, 7.593], [9.28, 9.691, 7.408], [1.032, 0.646, 7.279], [7.488, 3.34, 6.748], [2.144, 2.6, 15.621], [1.513, 6.176, 9.329], [10.432, 10.447, 5.11], [4.257, 4.004, 6.023], [9.564, 6.12, 13.48], [8.769, 4.579, 11.623], [10.052, 7.483, 12.672], [0.639, 7.432, 11.463], [0.467, 5.274, 8.421], [3.156, 10.333, 10.968], [5.243, 7.579, 9.09], [2.131, 10.069, 9.683], [6.55, 6.152, 5.906], [5.519, 9.857, 23.078], [7.985, 8.438, 21.735], [2.969, 9.98, 23.191], [5.937, 4.495, 16.617], [8.202, 5.104, 17.663], [0.122, 1.144, 21.194], [2.08, 2.9, 17.948], [10.492, 10.008, 23.234], [9.821, 1.434, 22.881], [5.532, 8.167, 20.892], [0.166, 8.195, 21.097], [8.49, 6.48, 20.098], [9.588, 4.771, 22.748], [7.108, 4.846, 13.705], [5.937, 1.668, 17.496], [0.964, 2.65, 19.566], [2.236, 10.452, 15.643], [0.253, 4.92, 21.031], [3.08, 6.638, 23.119], [8.009, 4.586, 21.564], [4.911, 1.64, 19.198], [0.584, 3.097, 23.028], [8.454, 6.463, 23.209], [6.74, 10.042, 21.508], [6.163, 7.922, 11.461], [3.401, 3.122, 19.585], [8.832, 2.932, 19.151], [7.236, 3.195, 17.752], [5.549, 1.381, 21.272], [5.397, 8.562, 18.778], [4.224, 8.32, 22.63], [1.914, 3.093, 21.502], [10.054, 1.017, 19.134], [2.737, 8.347, 21.215], [1.625, 10.043, 21.585], [5.756, 9.458, 16.791], [4.276, 1.134, 22.882], [9.6, 4.92, 19.204], [2.568, 6.293, 19.319], [9.646, 8.113, 22.786], [0.394, 6.523, 23.09], [5.898, 10.311, 19.574], [2.814, 4.885, 21.274], [7.472, 7.995, 18.187], [5.802, 1.824, 23.89], [4.233, 4.998, 19.411], [1.523, 8.017, 16.556], [8.671, 3.043, 23.59], [6.95, 6.412, 21.692], [9.162, 8.303, 19.282], [8.06, 0.953, 22.16], [9.282, 3.476, 14.024], [4.343, 5.021, 22.784], [6.785, 6.356, 16.987], [7.419, 7.634, 15.464], [8.686, 10.226, 19.849], [5.407, 6.462, 18.51], [3.5, 3.098, 22.953], [10.159, 9.524, 17.838], [1.311, 10.267, 19.56], [3.529, 8.824, 18.321], [5.572, 6.85, 23.066], [2.754, 1.229, 21.361], [1.707, 6.547, 21.521], [8.505, 1.796, 14.881], [0.762, 1.296, 17.273], [6.032, 4.376, 23.57], [5.35, 5.244, 21.086], [1.901, 9.733, 17.698], [7.865, 10.275, 15.014], [1.69, 6.243, 17.529], [6.861, 2.891, 22.65], [4.576, 1.004, 15.869], [5.818, 2.93, 12.256], [5.879, 3.47, 19.268], [0.374, 0.852, 12.143], [2.588, 5.61, 15.461], [4.93, 6.658, 15.805], [2.382, 8.662, 14.143], [3.332, 1.142, 17.906], [2.384, 10.062, 12.334], [0.677, 4.489, 17.742], [6.206, 1.55, 10.678], [4.231, 5.149, 15.8], [3.438, 4.589, 17.469], [8.618, 2.093, 16.722], [6.518, 9.171, 15.299], [9.622, 8.683, 15.781], [4.572, 4.152, 14.328], [0.142, 8.469, 13.808], [2.098, 4.014, 13.583]]}, "structure_after_r2SCAN": {"cell_angstrom": [10.5, 10.5, 29.0], "elements": "Si Si O O Si O Si O Si Si O O O O O O Si O O Si O O Si O O O O O Si O O O O Si O O Si Si O O Si O Si Si O O Si Si O O O O O O Si O O O O O O O Si O O Si O Si Si O O Si O O O O O O Hf O Hf O O O Hf O O O O O O O Hf O O Hf O O O Hf O Hf Hf Hf Hf O Hf O Hf Hf O Hf O O O O O Hf O O Hf Hf O O Hf Hf O O O O O O O O O Hf Hf O O O Hf O Hf Hf Ca O O Ca O O Ca O O O Ca V O O V Ca O O Ca", "tags": "0101000011100001110111100100111111100110000111000101011000111001111011102221111221112111112212221111212212212112212121122121211112111222112111121111111111111111111", "positions_angstrom": [[4.026, 0.804, 6.079], [9.195, 3.581, 10.477], [7.85, 9.579, 5.233], [7.84, 3.415, 9.603], [6.425, 9.243, 5.991], [7.815, 1.216, 8.447], [9.622, 6.257, 5.908], [5.628, 2.714, 8.727], [4.764, 8.112, 10.448], [2.717, 2.627, 10.504], [1.966, 5.633, 11.91], [0.784, 2.546, 5.388], [5.471, 4.987, 5.44], [0.204, 5.222, 5.208], [9.85, 6.064, 7.527], [7.732, 6.944, 9.731], [7.29, 2.776, 8.173], [10.376, 7.261, 17.814], [6.724, 6.075, 7.5], [6.386, 6.42, 8.972], [10.33, 4.27, 9.54], [1.752, 2.653, 11.766], [1.474, 1.618, 15.181], [9.876, 7.841, 5.562], [8.093, 5.905, 5.399], [4.649, 9.723, 10.461], [2.8, 4.302, 5.328], [1.184, 4.244, 7.401], [6.304, 3.965, 13.581], [7.887, 9.586, 9.92], [3.59, 3.911, 10.117], [2.048, 2.055, 9.132], [9.42, 2.185, 11.252], [4.747, 4.06, 8.998], [5.703, 5.162, 9.701], [3.598, 0.368, 7.613], [8.024, 10.09, 8.357], [1.873, 6.684, 10.758], [6.957, 3.086, 14.859], [4.524, 2.376, 5.923], [1.084, 0.961, 5.692], [5.212, 10.276, 5.607], [9.383, 9.387, 5.803], [8.859, 5.117, 13.112], [0.223, 1.476, 14.182], [3.86, 1.463, 10.853], [1.238, 4.073, 5.789], [2.177, 0.593, 8.402], [4.113, 4.438, 7.58], [5.672, 10.146, 13.567], [6.049, 7.687, 5.592], [3.311, 7.542, 10.852], [2.629, 0.649, 5.211], [8.655, 8.25, 11.946], [7.595, 8.181, 10.752], [6.734, 9.429, 7.593], [9.28, 9.691, 7.408], [1.032, 0.646, 7.279], [7.54, 3.404, 6.812], [2.35, 2.975, 15.151], [1.52, 6.244, 9.222], [10.432, 10.447, 5.11], [4.257, 4.004, 6.023], [9.81, 6.437, 13.374], [8.925, 4.79, 11.56], [10.123, 7.787, 12.457], [0.618, 7.69, 11.191], [0.467, 5.274, 8.421], [3.273, 10.429, 10.915], [5.23, 7.574, 9.016], [2.133, 10.134, 9.726], [6.55, 6.152, 5.906], [5.538, 10.366, 22.504], [8.003, 8.947, 21.162], [2.988, 10.49, 22.618], [5.816, 5.009, 16.187], [8.2, 5.538, 16.993], [0.114, 1.66, 20.624], [2.133, 3.358, 17.431], [10.511, 10.518, 22.661], [9.839, 1.943, 22.308], [5.561, 8.658, 20.315], [0.161, 8.668, 20.508], [8.439, 6.979, 19.49], [9.606, 5.281, 22.175], [7.29, 5.297, 13.552], [5.989, 2.036, 17.007], [0.961, 3.126, 18.995], [2.438, 10.809, 15.193], [0.246, 5.445, 20.438], [3.099, 7.148, 22.545], [8.027, 5.095, 20.991], [4.944, 2.133, 18.674], [0.603, 3.606, 22.454], [8.472, 6.973, 22.636], [6.759, 10.552, 20.935], [6.102, 7.98, 11.41], [3.431, 3.634, 19.056], [8.769, 3.484, 18.63], [7.23, 3.605, 17.103], [5.567, 1.891, 20.699], [5.481, 9.069, 18.188], [4.242, 8.83, 22.056], [1.932, 3.602, 20.929], [9.993, 1.545, 18.469], [2.755, 8.857, 20.642], [1.644, 10.553, 21.011], [5.736, 9.891, 16.15], [4.294, 1.643, 22.308], [9.55, 5.399, 18.615], [2.565, 6.776, 18.752], [9.664, 8.622, 22.213], [0.412, 7.033, 22.517], [5.935, 10.8, 19.027], [2.833, 5.395, 20.701], [7.538, 8.492, 17.536], [5.82, 2.334, 23.316], [4.281, 5.499, 18.82], [1.57, 8.444, 16.085], [8.69, 3.553, 23.017], [6.968, 6.922, 21.118], [9.18, 8.805, 18.734], [8.078, 1.463, 21.587], [9.536, 3.93, 13.993], [4.362, 5.53, 22.21], [6.78, 6.814, 16.392], [7.439, 8.044, 14.848], [8.688, 10.728, 19.264], [5.433, 6.988, 17.937], [3.519, 3.607, 22.379], [10.205, 9.992, 17.317], [1.327, 10.749, 19.028], [3.605, 9.304, 17.819], [5.591, 7.359, 22.492], [2.772, 1.739, 20.787], [1.726, 7.057, 20.947], [8.782, 2.117, 14.667], [0.925, 1.691, 16.751], [6.051, 4.886, 22.996], [5.377, 5.723, 20.508], [1.96, 10.176, 17.228], [8.129, 10.666, 14.629], [1.684, 6.639, 16.984], [6.88, 3.4, 22.077], [4.606, 1.393, 15.372], [6.315, 2.952, 12.373], [5.906, 3.968, 18.632], [0.461, 0.762, 11.933], [2.559, 6.066, 14.913], [4.923, 7.102, 15.15], [2.482, 8.645, 13.945], [3.396, 1.604, 17.435], [2.566, 10.126, 12.293], [0.657, 4.906, 17.175], [6.342, 1.582, 10.697], [4.225, 5.584, 15.233], [3.391, 5.079, 16.921], [8.853, 2.198, 16.555], [6.695, 9.648, 14.744], [9.69, 8.849, 15.464], [4.753, 4.477, 13.937], [0.21, 8.891, 13.466], [1.445, 4.239, 13.353]]}, "run_times": ["melt and quench of 2 cells with the learned potential PET-MAD, 64 runs (163 atoms): 2,409 to 5,309 s each on 4 vCPUs (AMD EPYC, Intel Xeon).", "r²SCAN relaxation, 127 runs (163 atoms): 123 to 1,104 s each on 16 vCPUs (AMD EPYC, Intel Xeon).", "HSE06 single point, 4 runs (163 atoms): 705 to 958 s each on 16 vCPUs (AMD EPYC, Intel Xeon)."]}